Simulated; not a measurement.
{"step": "Ti(N(CH3)2)2Cl2* + H* → Ti(N(CH3)2)2Cl* + HCl*", "face": "Ti₅Si₃(0001)", "about": "Part of a network of reactions for the thermal atomic layer deposition of Ti5Si3 on itself. The slab was cut from the crystal at rev-vdW-DF2's lattice (a = 7.444, c = 5.105 Å), and is 7.7 Å thick, with its lowest 53% of atoms held and Si and Ti outermost. In rev-vdW-DF2 it had the lowest surface energy of 13 endings of 3 low-index faces that aren't polar, each in its smallest cell, at chemical potentials midway between those of the film's equilibria with its two neighbouring solids. It's a magnet in rev-vdW-DF2, with up to 0.3 μB on an atom, and the learned potentials that proposed its structures take no spin. In rev-vdW-DF2's tests of this slab with Cl, CO and an adatom, a finer k-mesh than the energies' moved an energy of adsorption by up to 0.005 eV (0.2%), and more held layers by 0.08 eV (3.8%), where the percentages are of those energies' mean size. The moments lie in the slab's held underside, and the calculated crystal has none. They vary by a few μB a cell with the method and the k-mesh, at little cost in energy. r²SCAN+rVV10 would make the clean slab a stronger magnet, and 10 meV an atom lower than without spin, but that state isn't used.", "method": "Plane-wave PAW DFT in our DFT code. rev-vdW-DF2 made the structures and vibrations, from starts that learned potentials proposed, and r²SCAN+rVV10, optB88-vdW and RPBE are single points on those structures. optB88-vdW is close kin to rev-vdW-DF2, so their agreement shows little, and RPBE has no dispersion, so it binds large fragments too weakly. A star marks what is adsorbed. Each fragment is alone in its cell on a clean face, where a film that grows is crowded and rough. Energies are electronic, with no zero-point energy unless they say so. The slab is Ti54Si36, with its lowest 48 atoms held, in a cell of 1.44 nm² by 25 Å, with a dipole correction. Its k-mesh is 2×2 shifted for structures and 3×3 shifted for energies, which are extrapolated from a Gaussian smearing of 0.2 eV. Each energy had a search for lower electronic states. rev-vdW-DF2's also tested for a magnet, and the other methods have spin only where it found one. Wavenumbers are with the slab held still, so by the reduced mass the stretch of a bond to one of its atoms is too low, by up to about half where that atom is much the lighter. Reactants and products are each at their lowest found, and apart, from runs that aren't among those timed here. For a metal complex that any cycle doses, a whole silane, H2, O2, O3 and N2O, that is only among the forms in which it lands from the gas. Atoms count as bonded within 1.22 times the sum of their covalent radii plus 0.1 Å, and hollows of different stacking aren't told apart.", "search": "The learned potential PET-MAD began 36 scans and 80 guesses with the bonds half made, and refined the lowest. A second search began from a low pose of Ti(N(CH3)2)2Cl2* that DFT had relaxed. DFT tried 1 of the lowest paths, and a lower one may exist. Moves between sites and conformers are taken to be faster than the step. One calculator jumped between all these structures, which is the likely cause of any warning on its trajectory's energy.", "known_errors": ["Against 15 barriers of small molecules on Ru, Rh, Ir and NiAl, derived from measurements (three are those of functionals that match molecular beams, one of them RPBE), the mean absolute error was 0.41 eV (46% of the mean size) in rev-vdW-DF2, 0.50 (55%) in r²SCAN+rVV10, 0.35 (39%) in optB88-vdW and 0.16 (18%) in RPBE. On average rev-vdW-DF2 put the 7 from the gas 0.56 eV (77%) too low, the 5 splittings on the surface 0.29 eV (31%) too low and the 3 recombinations 0.28 eV (22%) too high. In rev-vdW-DF2, 29 differences between them of over 0.2 eV (0.87 on average) were 58% off, and 86% had the right sign. So rev-vdW-DF2 missed our pass mark (0.2 eV and 25%, with differences under 50% off and 85% right in sign). RPBE met it. Trends between faces are barely tested. No measured case had a halogen, a precursor or a large ligand, or was on Mo or a silicide.", "In all 26 whole reactions that were checked against tabulated enthalpies (of metal halides, carbonyls and RuO₄), all four methods put the way from the gaseous precursor to the film too far uphill, by a mean 1.6 to 1.9 eV a molecule (47% to 57% of the mean size). Their spread doesn't show this error, and how it's shared among the steps is unknown.", "A random 162 steps were searched again on PET-MAD alone, about three times as hard and from another seed. In rev-vdW-DF2 its top was over 0.1 eV lower (about 14% of a typical barrier) in 24, and that much higher in 11. Only 10 of the lower ones were converged saddles that lead to the products, and those were at most 0.5 eV lower.", "As a test of the program alone, VASP made r²SCAN+rVV10 single points on the same structures for 1099 steps of smaller fragments without spin. Its barriers differed from our DFT code's by a mean 0.004 eV (0.6% of their mean size), and by at most 0.03."], "outcome": "On the lowest proposed path DFT couldn't converge this step's saddle, so the barrier is only an estimate, which may be too high or too low. The top is no stationary point: DFT relaxed it with its reacting coordinates held where PET-MAD's path was highest, and with springs on any other bond within the adsorbate that was about to part. ", "reaction_energy_eV": {"rev-vdW-DF2": 2.3, "r²SCAN+rVV10": 2.53, "optB88-vdW": 2.39, "RPBE": 2.07, "range": "0.46 eV, 20% of their mean size (0.23 eV without RPBE)", "signs": "agree"}, "in_rev-vdW-DF2": {"apart": {"Ti(N(CH3)2)2Cl2*": "Ti to 3 Ti; N to 1 Ti (×2); Cl to 1 Ti", "H*": "H to 3 Ti", "Ti(N(CH3)2)2Cl*": "Ti to 3 Si and 4 Ti; N to 1 Ti (×2); Cl to 1 Ti", "HCl*": "Cl to 1 Ti"}, "at_the_top": {"bonds_to_the_slab_Å": {"Ti1–Ti(s)": [2.8, 2.81, 2.89], "N6–Ti(s)": [2.24], "N15–Ti(s)": [2.23], "Cl21–Ti(s)": [2.55]}, "own_bonds_Å": {"Ti1–N6": 2.0, "C2–N6": 1.48, "N6–C7": 1.49, "Ti1–N15": 2.0, "C11–N15": 1.48, "N15–C16": 1.48, "Ti1–Cl21": 2.29, "Cl20–H22": 1.29}, "bader_charge_e": -0.67, "bader_charges_e": {"Ti1": 1.18, "C2": 0.29, "N6": -1.18, "C7": 0.26, "C11": 0.29, "N15": -1.18, "C16": 0.28, "Cl20": -0.34, "Cl21": -0.66}, "work_function_eV": {"clean": 4.54, "with_it": 3.94}, "d_band_centre_of_the_bonded_atoms_when_clean_eV": 0.95, "moment_of_the_cell_μB": {"clean": 2.07, "with_it": 2.1}, "largest_move_of_a_slab_atom_Å": 0.19, "wavenumbers_cm-1": "346i 220i 27 56 62 74 81 89 99 125 132 141 157 173 178 183 205 216 219 242 247 254 262 276 361 408 411 512 536 874 881 1003 1007 1050 1054 1080 1085 1105 1109 1194 1196 1379 1382 1403 1404 1406 1412 1420 1426 1429 1432 1444 1449 2719 2871 2874 2882 2885 2926 2927 2935 2939 2987 3012 3015 3024", "structure_Å": "Ti1 0.00 0.00 2.11; C2 2.90 0.51 2.85; H3 3.73 1.23 2.78; H4 3.22 -0.41 2.34; H5 2.72 0.30 3.92; N6 1.69 1.07 2.21; C7 1.36 2.34 2.90; H8 1.41 2.22 3.99; H9 2.06 3.14 2.59; H10 0.35 2.69 2.63; C11 1.09 -2.65 2.86; H12 2.03 -2.31 2.42; H13 1.04 -3.74 2.72; H14 1.09 -2.44 3.95; N15 -0.07 -2.00 2.20; C16 -1.30 -2.50 2.86; H17 -2.19 -1.97 2.49; H18 -1.23 -2.38 3.96; H19 -1.43 -3.58 2.64; Cl20 -2.40 4.28 3.35; Cl21 -2.04 0.99 2.43; H22 -2.49 4.21 2.06; Ti(s) -0.07 -1.82 -0.03; Ti(s) -1.64 0.92 -0.08; Ti(s) 1.54 0.97 -0.02"}}, "doubts": ["Some of these results are doubtful; see the notes after them."], "notes_on_the_results": {"doubts": ["Ti(N(CH3)2)2Cl2* has no spin in r²SCAN+rVV10, which would make the slab a stronger magnet. Its energy includes rev-vdW-DF2's change with spin less the clean slab's, of 0.00 eV.", "H* has no spin in r²SCAN+rVV10, which would make the slab a stronger magnet. Its energy includes rev-vdW-DF2's change with spin less the clean slab's, of -0.03 eV.", "H* had the program's warning on its electronic state: changed order, unconfirmed state.", "Ti(N(CH3)2)2Cl* has no spin in r²SCAN+rVV10, which would make the slab a stronger magnet. Its energy includes rev-vdW-DF2's change with spin less the clean slab's, of -0.04 eV.", "Ti(N(CH3)2)2Cl* had the program's warning on its electronic state: unconfirmed state.", "HCl* has no spin in r²SCAN+rVV10, which would make the slab a stronger magnet. Its energy includes rev-vdW-DF2's change with spin less the clean slab's, of -0.01 eV.", "HCl* had the program's warning on its electronic state: unconfirmed state.", "The top has no spin in r²SCAN+rVV10, which would make the slab a stronger magnet. Its energy includes rev-vdW-DF2's change with spin less the clean slab's, of 0.00 eV.", "The top had the program's warning on its electronic state: unconfirmed state."]}, "run_times": ["a search for a fragment's poses with the learned potential PET-MAD (111 atoms): 1,988 s on 16 vCPUs (AMD EPYC).", "a search for a step's saddles with the learned potential PET-MAD, 2 runs (112 atoms): 1,371 to 5,392 s each on 16 vCPUs (AMD EPYC).", "rev-vdW-DF2 search for a saddle and its ends in our DFT code, with the learned potential PET-MAD choosing the steps, 2 runs (112 atoms): 5,889 to 33,493 s each on 16 vCPUs (Intel Xeon).", "rev-vdW-DF2 relaxation of a slab in our DFT code (90 atoms): 360 s on 16 vCPUs (AMD EPYC).", "rev-vdW-DF2 single point on a slab in our DFT code, with a search for lower electronic states, 4 runs (90 to 112 atoms): 38 to 9,352 s each on 16 vCPUs (AMD EPYC, Intel Xeon).", "r²SCAN+rVV10 single point on a slab in our DFT code, with a search for lower electronic states, 2 runs (90 to 112 atoms): 334 to 371 s each on 16 vCPUs (Intel Xeon).", "optB88-vdW single point on a slab in our DFT code, with a search for lower electronic states (90 atoms): 889 s on 16 vCPUs (AMD EPYC).", "RPBE single point on a slab in our DFT code, with a search for lower electronic states (90 atoms): 1,175 s on 16 vCPUs (AMD EPYC).", "rev-vdW-DF2 single point on a slab in our DFT code, with a search for lower electronic states (112 atoms): 1,040 s on 32 vCPUs (AMD EPYC).", "optB88-vdW single point on a slab in our DFT code, with a search for lower electronic states (112 atoms): 854 s on 32 vCPUs (AMD EPYC).", "RPBE single point on a slab in our DFT code, with a search for lower electronic states (112 atoms): 736 s on 32 vCPUs (AMD EPYC).", "rev-vdW-DF2 force constants of an adsorbate by finite differences in our DFT code, 4 runs (112 atoms): 1,193 to 4,200 s each on 16 vCPUs (AMD EPYC, Intel Xeon)."]}